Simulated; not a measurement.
{"material": "amorphous Pr₀.₇Al₀.₃O₁.₅ on Ge₇Sn", "family": "amorphous insulators on silicon, germanium and other cubic channels", "design": {"channel": "Ge7Sn", "host": "Pr", "guest": "Al", "share": 0.3, "nitrogen": 0}, "what": "one periodic stack of amorphous Pr₀.₇Al₀.₃O₁.₅ and Ge₇Sn(001), with two interfaces", "formula": "Al15Pr35Sn12Ge76O91", "method": "A stack is periodic, with two abrupt interfaces on Ge₇Sn(001), and has no native oxide, interlayer, hydrogen or fixed charge. The insulator has just enough extra anions to take the electrons of the faces' cut bonds. The channel is an unstrained, ordered cell of eight atoms, and not a random alloy. The insulator was melted and quenched between the faces by the learned potential PET-MAD, with every mass set to 25 u, under restraints that keep the channel whole, its back bonds free of anions, the anions apart and the film unpolarised. Then r²SCAN relaxed it for up to about eight steps at one k-point, with the channel's inner planes held, and lined up the two sides by the potentials at their atoms. The insulator's edges are medians over 6 cells of the glass alone, which PET-MAD quenched and r²SCAN relaxed. They are from PBE0 with 1/ε∞ of exact exchange, in one snapshot of PET-MAD's zero-point and 300 K vibrations. The channel's edges are HSE06's at r²SCAN's lattice, with the valence edge raised as spin–orbit coupling raises r²SCAN's. The code is our DFT code, but for the channel's lattice and spin–orbit shift and the glass's ε∞, which are VASP's.", "check_against_measurements": {"summary": "This method failed its check, against internal photoemission from one group on 12 channels and photoemission from seven groups on silicon. Between channels, a change in the insulator's conduction edge over the channel's valence edge was 0.68 eV off (root mean square), where 0.5 was allowed and predicting no change gives 0.70. A change of insulator was 0.69 eV off for electrons, against 0.64, and 0.87 for holes, against 0.92. Without silica, both were about twice as far off as predicting no change. Against internal photoemission, the conduction edges of insulators other than silica lay 0.5 eV too low on silicon, on average, and 0.5 eV too high on germanium. Barriers for holes were 0.7 eV too high on average, and Al₂O₃'s and HfO₂'s on silicon 0.9 to 2.3 eV too high. Nine of the alloy channels weren't compared, SiGe among them. The channel's gap, which the barrier for electrons subtracts, is unchecked, as are the density, the permittivity and the bonds.", "properties": {}}, "known_limit": "Where our DFT code holds a lanthanide's 4f shell in the core, it uses pslibrary's PAW files with an added f projector. That projector was set by agreement with VASP, so a repeat in VASP isn't wholly independent.", "caveats": ["The potential feels no long-range field, and it sets where the ions near the interface end up, and so the interface's dipole. Melting eight pairs again in r²SCAN moved their mean barriers by up to 0.7 eV, and the standard errors leave that out.", "A stack has a gap if r²SCAN gives it over 0.3 eV at its one k-point. The others are averaged in, and the mean is unsound if they are the majority.", "The learned potential treated Pr as La. DFT has Pr with its 4f shell in the core, so the edges leave out any 4f levels.", "By our own rule, a cell is partly crystallised if its cations' strongest Bragg peak is over half a perfect crystal's. Glassy ones have 0.15 to 0.4 of it, and some lie between.", "The hybrid's gaps of these glasses can miss those of real films by about 2 eV either way. Silica's is 9.9 eV against a measured 8.9 (Afanas'ev and Stesmans, 2000)."], "caution": "Some of these results are doubtful; see the notes after them.", "this_stack": {"electron_barrier_ev": 3.631, "hole_barrier_ev": 1.696, "r2scan_gap_at_one_k_point_ev": 0.653}, "mean_of_all_stacks": {"electron_barrier_ev": 3.337, "hole_barrier_ev": 1.992, "percent_with_a_gap": 80.0}, "partly_crystallised": false, "strongest_bragg_peak_of_the_cations": 0.236, "mean_atom_of_the_channel_faces": {"bonds_to_insulator_anions": 2.0, "bonds_to_insulator_cations": 0.0, "bonds_along_the_face": 0.0, "share_with_under_four_bonds": 0.0}, "largest_force_left_ev_angstrom": 0.097, "quench_ps": 13.8, "structure_from_learned_potential": {"lattice_angstrom": [[11.592, 0.0, 0.0], [0.0, 11.592, 0.0], [0.0, 0.0, 32.855]], "sites_fractional": [["Ge", 0.0353, 0.0141, 0.4468], ["Ge", 0.2328, 0.2205, 0.4337], ["Ge", 0.0033, 0.434, 0.4479], ["Ge", 0.2696, 0.7795, 0.4419], ["Ge", 0.5005, 0.9642, 0.4456], ["Ge", 0.7597, 0.267, 0.4484], ["Ge", 0.5474, 0.5121, 0.4496], ["Ge", 0.7326, 0.7375, 0.4421], ["Ge", 0.1191, 0.3516, 0.392], ["Sn", 0.395, 0.1132, 0.3972], ["Ge", 0.1364, 0.8846, 0.3966], ["Sn", 0.3737, 0.6048, 0.4064], ["Ge", 0.6422, 0.3824, 0.3992], ["Sn", 0.8721, 0.1165, 0.4031], ["Ge", 0.6238, 0.862, 0.3954], ["Sn", 0.8982, 0.6157, 0.407], ["Ge", 0.99, 0.2396, 0.3509], ["Ge", 0.2534, 0.0007, 0.3509], ["Ge", 0.0073, 0.7553, 0.3558], ["Ge", 0.243, 0.4916, 0.3547], ["Ge", 0.5128, 0.2613, 0.3547], ["Ge", 0.7444, 0.9929, 0.3542], ["Ge", 0.4923, 0.7407, 0.3546], ["Ge", 0.7604, 0.5045, 0.3547], ["Ge", 0.125, 0.125, 0.3102], ["Ge", 0.375, 0.375, 0.3102], ["Ge", 0.125, 0.625, 0.3102], ["Ge", 0.375, 0.875, 0.3102], ["Ge", 0.625, 0.125, 0.3102], ["Ge", 0.875, 0.375, 0.3102], ["Ge", 0.625, 0.625, 0.3102], ["Ge", 0.875, 0.875, 0.3102], ["Ge", 0.0041, 0.9959, 0.2675], ["Ge", 0.2459, 0.2541, 0.2675], ["Ge", 0.0041, 0.4959, 0.2675], ["Ge", 0.2459, 0.7541, 0.2675], ["Ge", 0.5041, 0.9959, 0.2675], ["Ge", 0.7459, 0.2541, 0.2675], ["Ge", 0.5041, 0.4959, 0.2675], ["Ge", 0.7459, 0.7541, 0.2675], ["Ge", 0.125, 0.375, 0.222], ["Sn", 0.375, 0.125, 0.222], ["Ge", 0.125, 0.875, 0.222], ["Sn", 0.375, 0.625, 0.222], ["Ge", 0.625, 0.375, 0.222], ["Sn", 0.875, 0.125, 0.222], ["Ge", 0.625, 0.875, 0.222], ["Sn", 0.875, 0.625, 0.222], ["Ge", 0.0041, 0.2541, 0.1764], ["Ge", 0.2459, 0.9959, 0.1764], ["Ge", 0.0041, 0.7541, 0.1764], ["Ge", 0.2459, 0.4959, 0.1764], ["Ge", 0.5041, 0.2541, 0.1764], ["Ge", 0.7459, 0.9959, 0.1764], ["Ge", 0.5041, 0.7541, 0.1764], ["Ge", 0.7459, 0.4959, 0.1764], ["Ge", 0.125, 0.125, 0.1338], ["Ge", 0.375, 0.375, 0.1338], ["Ge", 0.125, 0.625, 0.1338], ["Ge", 0.375, 0.875, 0.1338], ["Ge", 0.625, 0.125, 0.1338], ["Ge", 0.875, 0.375, 0.1338], ["Ge", 0.625, 0.625, 0.1338], ["Ge", 0.875, 0.875, 0.1338], ["Ge", 0.0095, 0.9916, 0.0882], ["Ge", 0.2443, 0.259, 0.0888], ["Ge", 0.0002, 0.5012, 0.0925], ["Ge", 0.2521, 0.75, 0.0893], ["Ge", 0.5011, 0.0025, 0.0914], ["Ge", 0.7572, 0.2447, 0.0906], ["Ge", 0.5009, 0.5007, 0.0893], ["Ge", 0.738, 0.7639, 0.0883], ["Ge", 0.1232, 0.3907, 0.046], ["Sn", 0.3906, 0.1424, 0.0439], ["Ge", 0.1395, 0.8738, 0.0426], ["Sn", 0.3788, 0.631, 0.0381], ["Ge", 0.6395, 0.3812, 0.0517], ["Sn", 0.8851, 0.1182, 0.0394], ["Ge", 0.6124, 0.8906, 0.0414], ["Sn", 0.882, 0.6393, 0.0468], ["Ge", 0.9896, 0.2889, 0.9997], ["Ge", 0.2742, 0.996, 0.0005], ["Ge", 0.0308, 0.7375, 0.9983], ["Ge", 0.2208, 0.5194, 0.9951], ["Ge", 0.5494, 0.2607, 0.0009], ["Ge", 0.718, 0.0257, 0.9939], ["Ge", 0.4805, 0.7907, 0.9902], ["Ge", 0.7642, 0.4896, 0.0055], ["Pr", 0.0975, 0.6046, 0.6059], ["O", 0.0712, 0.0405, 0.6886], ["O", 0.42, 0.905, 0.7954], ["O", 0.0757, 0.4156, 0.5925], ["O", 0.7311, 0.9561, 0.9461], ["O", 0.9274, 0.5937, 0.9016], ["O", 0.1683, 0.7481, 0.7891], ["O", 0.25, 0.442, 0.9503], ["Pr", 0.9141, 0.1763, 0.8172], ["O", 0.8911, 0.6702, 0.6477], ["Pr", 0.099, 0.0953, 0.9058], ["Pr", 0.341, 0.2585, 0.9265], ["O", 0.4539, 0.4929, 0.7172], ["Pr", 0.8258, 0.3532, 0.718], ["O", 0.5284, 0.3074, 0.5644], ["Pr", 0.9733, 0.7526, 0.5093], ["O", 0.4977, 0.1449, 0.8095], ["O", 0.9165, 0.3437, 0.8701], ["O", 0.6927, 0.6351, 0.8749], ["O", 0.708, 0.1033, 0.868], ["O", 0.1562, 0.6454, 0.8705], ["O", 0.184, 0.2668, 0.8849], ["Pr", 0.2576, 0.3258, 0.6078], ["Pr", 0.537, 0.8212, 0.74], ["O", 0.9597, 0.6994, 0.8223], ["Al", 0.2859, 0.7949, 0.6663], ["O", 0.6354, 0.7852, 0.8106], ["Pr", 0.1048, 0.0891, 0.5475], ["O", 0.1973, 0.9007, 0.9], ["O", 0.1063, 0.1527, 0.6106], ["Pr", 0.5423, 0.5179, 0.9142], ["O", 0.1077, 0.7793, 0.5628], ["Al", 0.0742, 0.177, 0.6628], ["O", 0.4754, 0.6053, 0.8548], ["O", 0.8323, 0.9449, 0.6547], ["O", 0.9044, 0.1008, 0.907], ["O", 0.3948, 0.117, 0.5962], ["O", 0.735, 0.2559, 0.7782], ["O", 0.4509, 0.2001, 0.6969], ["O", 0.1033, 0.0692, 0.832], ["Al", 0.101, 0.3962, 0.7797], ["O", 0.6493, 0.1599, 0.9764], ["O", 0.6414, 0.5345, 0.7956], ["O", 0.1176, 0.6239, 0.9748], ["O", 0.3039, 0.47, 0.5351], ["O", 0.9752, 0.8417, 0.7282], ["O", 0.181, 0.7722, 0.4861], ["O", 0.3087, 0.3106, 0.468], ["Pr", 0.9232, 0.3712, 0.5486], ["O", 0.6616, 0.085, 0.5866], ["Pr", 0.597, 0.3066, 0.8285], ["Al", 0.7641, 0.6522, 0.682], ["O", 0.9204, 0.1731, 0.5414], ["O", 0.9832, 0.3044, 0.7699], ["O", 0.0856, 0.4169, 0.4941], ["Al", 0.3413, 0.9377, 0.9109], ["O", 0.5194, 0.972, 0.6879], ["O", 0.3737, 0.9044, 0.9669], ["Al", 0.1062, 0.6298, 0.8189], ["O", 0.2782, 0.953, 0.5453], ["Pr", 0.121, 0.9481, 0.7634], ["Pr", 0.8606, 0.0636, 0.7077], ["Pr", 0.2573, 0.6403, 0.7365], ["O", 0.4321, 0.3698, 0.6399], ["O", 0.6783, 0.3928, 0.8839], ["Pr", 0.8027, 0.2788, 0.9213], ["Pr", 0.3135, 0.0524, 0.6869], ["Al", 0.6042, 0.6497, 0.8308], ["O", 0.5564, 0.7243, 0.9512], ["O", 0.2314, 0.3293, 0.7994], ["O", 0.5513, 0.9958, 0.4957], ["O", 0.5273, 0.5663, 0.5669], ["O", 0.8572, 0.3731, 0.9884], ["Pr", 0.8454, 0.5237, 0.8444], ["Pr", 0.7624, 0.054, 0.5324], ["Pr", 0.6449, 0.9083, 0.6316], ["Pr", 0.2896, 0.1442, 0.8223], ["O", 0.7046, 0.2037, 0.6908], ["O", 0.9573, 0.8005, 0.9574], ["Al", 0.7913, 0.0057, 0.898], ["O", 0.6876, 0.9674, 0.757], ["O", 0.4411, 0.8577, 0.8836], ["Pr", 0.3406, 0.7434, 0.8358], ["Al", 0.5099, 0.5264, 0.766], ["O", 0.492, 0.8908, 0.5831], ["Al", 0.334, 0.4288, 0.8234], ["O", 0.7385, 0.502, 0.6835], ["O", 0.1393, 0.1244, 0.464], ["O", 0.7358, 0.7304, 0.7262], ["O", 0.3056, 0.5636, 0.6099], ["O", 0.2181, 0.0927, 0.9648], ["Pr", 0.5496, 0.7945, 0.5284], ["Pr", 0.5636, 0.2235, 0.6346], ["Pr", 0.4907, 0.558, 0.6521], ["O", 0.7352, 0.443, 0.5606], ["Pr", 0.0876, 0.4477, 0.8992], ["O", 0.1642, 0.7033, 0.6639], ["O", 0.0441, 0.4892, 0.8174], ["O", 0.3628, 0.0805, 0.8923], ["O", 0.3557, 0.7158, 0.5411], ["Pr", 0.5841, 0.1265, 0.7422], ["O", 0.6912, 0.2064, 0.4904], ["O", 0.4033, 0.7148, 0.683], ["O", 0.9253, 0.0223, 0.7751], ["O", 0.5475, 0.4316, 0.4939], ["O", 0.0246, 0.2817, 0.948], ["O", 0.9369, 0.6047, 0.5525], ["Pr", 0.0282, 0.7821, 0.8887], ["Al", 0.3713, 0.5774, 0.5621], ["Pr", 0.7652, 0.6307, 0.5902], ["O", 0.996, 0.9585, 0.4952], ["O", 0.2609, 0.5551, 0.8091], ["O", 0.264, 0.1095, 0.7528], ["O", 0.1592, 0.4638, 0.7353], ["O", 0.4449, 0.6628, 0.772], ["O", 0.7183, 0.8125, 0.5667], ["O", 0.9442, 0.2384, 0.6789], ["Al", 0.3643, 0.9669, 0.5903], ["O", 0.7086, 0.5358, 0.959], ["Al", 0.2372, 0.8078, 0.536], ["O", 0.2083, 0.2471, 0.6736], ["Pr", 0.7625, 0.7319, 0.9306], ["Pr", 0.8299, 0.8244, 0.7804], ["Al", 0.2281, 0.37, 0.5086], ["Pr", 0.447, 0.1781, 0.5278], ["Pr", 0.007, 0.8455, 0.6635], ["O", 0.251, 0.8677, 0.7128], ["O", 0.8747, 0.3633, 0.4685], ["O", 0.6539, 0.6996, 0.646], ["Pr", 0.5588, 0.9642, 0.8405], ["O", 0.2377, 0.2434, 0.5396], ["O", 0.4487, 0.4007, 0.7883], ["O", 0.828, 0.8705, 0.8783], ["O", 0.4015, 0.37, 0.8679], ["Al", 0.5896, 0.4356, 0.5457], ["O", 0.2885, 0.9067, 0.6309], ["O", 0.6226, 0.6441, 0.4658], ["O", 0.3946, 0.8565, 0.4618], ["O", 0.7794, 0.8147, 0.4848], ["Pr", 0.3214, 0.3295, 0.7252], ["O", 0.5101, 0.3431, 0.9579]]}, "structure_after_r2scan": {"lattice_angstrom": [[11.592, 0.0, 0.0], [0.0, 11.592, 0.0], [0.0, 0.0, 32.855]], "sites_fractional": [["Ge", 0.0324, 0.0168, 0.4466], ["Ge", 0.2251, 0.2303, 0.4338], ["Ge", 0.989, 0.4339, 0.4464], ["Ge", 0.2698, 0.7833, 0.4418], ["Ge", 0.5026, 0.9616, 0.4438], ["Ge", 0.7497, 0.2649, 0.4493], ["Ge", 0.5468, 0.5171, 0.4513], ["Ge", 0.7325, 0.7401, 0.4427], ["Ge", 0.1088, 0.3515, 0.3906], ["Sn", 0.3923, 0.12, 0.4009], ["Ge", 0.1375, 0.8879, 0.3967], ["Sn", 0.3689, 0.6029, 0.4088], ["Ge", 0.6368, 0.385, 0.4003], ["Sn", 0.8662, 0.1166, 0.4042], ["Ge", 0.6235, 0.8586, 0.394], ["Sn", 0.8921, 0.6157, 0.4057], ["Ge", 0.9845, 0.2359, 0.3498], ["Ge", 0.2561, 0.0047, 0.3514], ["Ge", 0.0083, 0.7561, 0.3555], ["Ge", 0.2402, 0.4905, 0.3546], ["Ge", 0.5111, 0.261, 0.3547], ["Ge", 0.7433, 0.9918, 0.3533], ["Ge", 0.4896, 0.7375, 0.3544], ["Ge", 0.7568, 0.5006, 0.354], ["Ge", 0.125, 0.125, 0.3102], ["Ge", 0.375, 0.375, 0.3102], ["Ge", 0.125, 0.625, 0.3102], ["Ge", 0.375, 0.875, 0.3102], ["Ge", 0.625, 0.125, 0.3102], ["Ge", 0.875, 0.375, 0.3102], ["Ge", 0.625, 0.625, 0.3102], ["Ge", 0.875, 0.875, 0.3102], ["Ge", 0.0041, 0.9959, 0.2675], ["Ge", 0.2459, 0.2541, 0.2675], ["Ge", 0.0041, 0.4959, 0.2675], ["Ge", 0.2459, 0.7541, 0.2675], ["Ge", 0.5041, 0.9959, 0.2675], ["Ge", 0.7459, 0.2541, 0.2675], ["Ge", 0.5041, 0.4959, 0.2675], ["Ge", 0.7459, 0.7541, 0.2675], ["Ge", 0.125, 0.375, 0.222], ["Sn", 0.375, 0.125, 0.222], ["Ge", 0.125, 0.875, 0.222], ["Sn", 0.375, 0.625, 0.222], ["Ge", 0.625, 0.375, 0.222], ["Sn", 0.875, 0.125, 0.222], ["Ge", 0.625, 0.875, 0.222], ["Sn", 0.875, 0.625, 0.222], ["Ge", 0.0041, 0.2541, 0.1764], ["Ge", 0.2459, 0.9959, 0.1764], ["Ge", 0.0041, 0.7541, 0.1764], ["Ge", 0.2459, 0.4959, 0.1764], ["Ge", 0.5041, 0.2541, 0.1764], ["Ge", 0.7459, 0.9959, 0.1764], ["Ge", 0.5041, 0.7541, 0.1764], ["Ge", 0.7459, 0.4959, 0.1764], ["Ge", 0.125, 0.125, 0.1338], ["Ge", 0.375, 0.375, 0.1338], ["Ge", 0.125, 0.625, 0.1338], ["Ge", 0.375, 0.875, 0.1338], ["Ge", 0.625, 0.125, 0.1338], ["Ge", 0.875, 0.375, 0.1338], ["Ge", 0.625, 0.625, 0.1338], ["Ge", 0.875, 0.875, 0.1338], ["Ge", 0.0065, 0.9934, 0.0884], ["Ge", 0.2423, 0.2595, 0.0892], ["Ge", 0.9993, 0.5013, 0.093], ["Ge", 0.2497, 0.751, 0.0894], ["Ge", 0.499, 0.0032, 0.0921], ["Ge", 0.7555, 0.2448, 0.0909], ["Ge", 0.4986, 0.5021, 0.0898], ["Ge", 0.7364, 0.7632, 0.0888], ["Ge", 0.1171, 0.3873, 0.0461], ["Sn", 0.3853, 0.1398, 0.0443], ["Ge", 0.134, 0.8741, 0.0431], ["Sn", 0.3736, 0.63, 0.0373], ["Ge", 0.6329, 0.3783, 0.053], ["Sn", 0.8811, 0.1183, 0.0384], ["Ge", 0.6065, 0.8887, 0.0424], ["Sn", 0.8753, 0.6337, 0.0471], ["Ge", 0.9798, 0.2906, 0.999], ["Ge", 0.2669, 0.9989, 0.0004], ["Ge", 0.0227, 0.736, 0.0001], ["Ge", 0.2134, 0.5165, 0.9957], ["Ge", 0.5413, 0.2587, 0.002], ["Ge", 0.7109, 0.0231, 0.9957], ["Ge", 0.4725, 0.7929, 0.99], ["Ge", 0.7562, 0.4845, 0.0065], ["Pr", 0.0998, 0.6054, 0.6], ["O", 0.0522, 0.0371, 0.6854], ["O", 0.4045, 0.9074, 0.796], ["O", 0.0626, 0.4152, 0.5924], ["O", 0.7192, 0.9484, 0.9492], ["O", 0.9159, 0.5937, 0.9044], ["O", 0.1583, 0.754, 0.7928], ["O", 0.2406, 0.4429, 0.9504], ["Pr", 0.9043, 0.1839, 0.814], ["O", 0.8666, 0.6726, 0.6497], ["Pr", 0.0899, 0.0986, 0.9051], ["Pr", 0.3314, 0.2622, 0.9235], ["O", 0.439, 0.5101, 0.7181], ["Pr", 0.8116, 0.354, 0.7171], ["O", 0.5155, 0.3238, 0.5717], ["Pr", 0.9768, 0.7479, 0.5063], ["O", 0.4869, 0.1505, 0.8108], ["O", 0.906, 0.3398, 0.8692], ["O", 0.6818, 0.6288, 0.8772], ["O", 0.7064, 0.1026, 0.8726], ["O", 0.1472, 0.6435, 0.8724], ["O", 0.1725, 0.2713, 0.883], ["Pr", 0.2444, 0.319, 0.6078], ["Pr", 0.524, 0.8267, 0.7414], ["O", 0.9483, 0.6991, 0.8239], ["Al", 0.2671, 0.7967, 0.666], ["O", 0.6227, 0.7841, 0.8145], ["Pr", 0.1018, 0.1076, 0.5432], ["O", 0.1805, 0.9042, 0.9042], ["O", 0.0981, 0.1572, 0.6089], ["Pr", 0.5341, 0.5147, 0.9151], ["O", 0.0983, 0.7821, 0.5605], ["Al", 0.0601, 0.1754, 0.6607], ["O", 0.4637, 0.6052, 0.8573], ["O", 0.815, 0.9426, 0.6522], ["O", 0.8971, 0.0904, 0.9172], ["O", 0.3785, 0.1285, 0.603], ["O", 0.7244, 0.2607, 0.7783], ["O", 0.4327, 0.1939, 0.7034], ["O", 0.0847, 0.0695, 0.8331], ["Al", 0.0916, 0.4028, 0.7787], ["O", 0.6429, 0.1578, 0.979], ["O", 0.6289, 0.534, 0.7981], ["O", 0.1121, 0.624, 0.9781], ["O", 0.2779, 0.511, 0.5266], ["O", 0.9537, 0.8348, 0.7305], ["O", 0.1802, 0.7804, 0.4857], ["O", 0.2812, 0.3444, 0.4622], ["Pr", 0.9127, 0.3788, 0.5482], ["O", 0.649, 0.0967, 0.5796], ["Pr", 0.5836, 0.3178, 0.8271], ["Al", 0.7403, 0.6555, 0.683], ["O", 0.9115, 0.1766, 0.5393], ["O", 0.9698, 0.3165, 0.7679], ["O", 0.0644, 0.4325, 0.4936], ["Al", 0.3269, 0.9406, 0.9107], ["O", 0.5181, 0.9762, 0.6876], ["O", 0.3653, 0.9057, 0.9678], ["Al", 0.0983, 0.6306, 0.8206], ["O", 0.2592, 0.9658, 0.5473], ["Pr", 0.0994, 0.9433, 0.7663], ["Pr", 0.851, 0.0643, 0.7043], ["Pr", 0.2496, 0.6496, 0.7387], ["O", 0.4054, 0.3712, 0.6508], ["O", 0.6631, 0.3869, 0.8858], ["Pr", 0.7932, 0.269, 0.9198], ["Pr", 0.2908, 0.0533, 0.6906], ["Al", 0.5926, 0.6488, 0.8338], ["O", 0.547, 0.7241, 0.9519], ["O", 0.221, 0.3313, 0.7973], ["O", 0.5654, 0.985, 0.4924], ["O", 0.5182, 0.5783, 0.5641], ["O", 0.8429, 0.3659, 0.9881], ["Pr", 0.8371, 0.5248, 0.8458], ["Pr", 0.775, 0.0403, 0.529], ["Pr", 0.6294, 0.9103, 0.6307], ["Pr", 0.2759, 0.1469, 0.8206], ["O", 0.6912, 0.2058, 0.6914], ["O", 0.947, 0.7948, 0.9593], ["Al", 0.7857, 0.0006, 0.9017], ["O", 0.6595, 0.9659, 0.7675], ["O", 0.4291, 0.8632, 0.8842], ["Pr", 0.3338, 0.7458, 0.8361], ["Al", 0.4997, 0.5337, 0.7665], ["O", 0.4799, 0.9282, 0.5771], ["Al", 0.3223, 0.4304, 0.8218], ["O", 0.7138, 0.506, 0.6871], ["O", 0.1307, 0.1323, 0.4629], ["O", 0.7114, 0.7367, 0.727], ["O", 0.3017, 0.5564, 0.6071], ["O", 0.2132, 0.0981, 0.9653], ["Pr", 0.5363, 0.7997, 0.5284], ["Pr", 0.5378, 0.2273, 0.6421], ["Pr", 0.4726, 0.5648, 0.6517], ["O", 0.7276, 0.4529, 0.5629], ["Pr", 0.078, 0.4483, 0.8979], ["O", 0.1486, 0.7042, 0.6585], ["O", 0.0366, 0.4889, 0.8195], ["O", 0.3411, 0.0828, 0.8916], ["O", 0.3479, 0.7342, 0.546], ["Pr", 0.5768, 0.1295, 0.7452], ["O", 0.6865, 0.1964, 0.4911], ["O", 0.386, 0.7195, 0.683], ["O", 0.9035, 0.023, 0.7734], ["O", 0.5543, 0.4338, 0.4949], ["O", 0.0175, 0.2864, 0.948], ["O", 0.9288, 0.6094, 0.5517], ["Pr", 0.0175, 0.7807, 0.8901], ["Al", 0.3624, 0.5878, 0.5595], ["Pr", 0.7581, 0.6406, 0.5897], ["O", 0.9925, 0.9634, 0.4953], ["O", 0.2501, 0.5585, 0.8093], ["O", 0.2338, 0.092, 0.7555], ["O", 0.1501, 0.475, 0.7356], ["O", 0.434, 0.6682, 0.7749], ["O", 0.7048, 0.8213, 0.5652], ["O", 0.9308, 0.2373, 0.6775], ["Al", 0.3454, 0.9805, 0.5922], ["O", 0.6946, 0.539, 0.9627], ["Al", 0.2276, 0.8202, 0.5364], ["O", 0.1942, 0.2411, 0.6744], ["Pr", 0.7549, 0.7272, 0.9317], ["Pr", 0.8116, 0.8281, 0.7819], ["Al", 0.2132, 0.3919, 0.5068], ["Pr", 0.4986, 0.1493, 0.5406], ["Pr", 0.989, 0.8354, 0.6661], ["O", 0.2238, 0.8614, 0.7127], ["O", 0.8609, 0.3656, 0.468], ["O", 0.6333, 0.7035, 0.6452], ["Pr", 0.5497, 0.9682, 0.8392], ["O", 0.2167, 0.2683, 0.5377], ["O", 0.4367, 0.4057, 0.7864], ["O", 0.8212, 0.8666, 0.8812], ["O", 0.392, 0.3714, 0.8665], ["Al", 0.5819, 0.4421, 0.5483], ["O", 0.2813, 0.9117, 0.6329], ["O", 0.6172, 0.6539, 0.4666], ["O", 0.3953, 0.8582, 0.4623], ["O", 0.7896, 0.8202, 0.483], ["Pr", 0.3149, 0.3464, 0.7203], ["O", 0.4958, 0.3409, 0.9603]]}, "definitions": "The barrier for holes is the channel's valence edge less the insulator's, and that for electrons is the insulator's conduction edge less the channel's. By our own rule, the glass's valence edge passes over one filled level for every 20 anions, which in oxides usually puts it 0.2 to 0.7 eV under the highest, and with nitrogen can put it further. Its conduction edge passes over up to as many empty levels that are spread over fewer than ten atoms.", "notes_on_the_results": {"caveats": ["The channel has next to no gap in this calculation, and any that the real one has would lower the barrier for electrons."]}, "run_times": ["r²SCAN and HSE06 on the channel's crystal in our DFT code (8 atoms): 55 s on 16 vCPUs (Intel Xeon).", "melt, quench and vibrations of the glass with PET-MAD, 6 runs (100 atoms): 1,704 to 2,248 s each on 4 vCPUs (AMD EPYC).", "r²SCAN relaxation of the glass in our DFT code, 6 runs (100 atoms): 174 to 504 s each on 16 vCPUs (AMD EPYC).", "levels of the glass in our DFT code, once with HSE06 and twice with dielectric-dependent PBE0, 6 runs (100 atoms): 369 to 970 s each on 16 vCPUs (AMD EPYC, Intel Xeon).", "melt and quench of the insulator on the channel with PET-MAD, 10 runs (229 atoms): 411 to 1,813 s each on 16 vCPUs (AMD EPYC, Intel Xeon).", "r²SCAN relaxation of the stack in our DFT code, 10 runs (229 atoms): 398 to 864 s each on 16 vCPUs (AMD EPYC, Intel Xeon)."]}